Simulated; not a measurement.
{"formula": "La4CoO8", "space_group": "Cmmm", "property": "relaxed structure and formation energy", "method": {"name": "r²SCAN+U (U = 2.3 eV on Co)", "program": "dft", "known_error": "On oxides and halides with a U in our tests, it missed measured formation enthalpies by 0.03 eV per atom and volumes by 1% on average. Its competing phases and elements may have used any of our builds. Put on one zero, their energies agreed within 0.13 meV per atom in nine of ten, but about one magnetic run in fifty ended in another state."}, "notes": ["A learned potential took the relaxation's first steps, and DFT finished it. No distortion of lower symmetry was looked for, except any that an order of spins or orbitals brings, so the crystal may be unstable against one.", "The hull is built from a list of measured and predicted phases of these elements, in the same method. Most of those were relaxed by a learned potential and then loosely by DFT, which in a few left the potential's cell as it was.", "The energies of the metals with a U, and of O₂, F₂ and Cl₂, each have a shift that is fitted to measured formation enthalpies.", "A label such as La1 counts that element's sites, in the structure's order.", "The formation energy is relative to double hcp La, Co's fitted energy and O₂'s fitted energy.", "The relaxed crystal is itself among the listed phases, one from the Materials Project.", "In our tests on oxides, the gap in r²SCAN with a U missed measured ones by 0.5 eV on average, and was about as often too wide as too narrow.", "r²SCAN+U can choose the wrong magnetic order, or give one to a crystal that really has none."], "caution": "Some of these results are doubtful; see the notes after them.", "values": {"formation_energy_eV_per_atom": -3.112, "energy_above_hull_meV_per_atom": 66, "band_gap_eV": 1.22, "gap_is_direct": false, "least_direct_gap_eV": 1.27, "density_g_per_cm3": 6.88, "volume_Å3_per_atom": 13.79, "magnetic_order": "ferromagnetic", "kind_of_order_is_decided_in_this_method": false, "net_moment_μB_per_formula_unit": 1.0, "dimensions_of_bonding": 3, "is_polar": false, "nearest_neighbours_Å": {"Co–O": 1.82, "La–O": 2.27}, "neighbours": {"La1": "9 O at 2.51 to 2.75 Å", "La2": "9 O (1 at 2.27 and 8 at 2.57 to 2.73 Å)", "Co": "6 O (4 at 1.82 and 2 at 2.04 Å) [CoO₆ octahedron, uneven bonds]", "O1": "1 Co at 2.04 Å and 5 La (1 at 2.63, 2 at 2.66 and 2 at 2.68 Å)", "O2": "5 La (1 at 2.27, 2 at 2.73 and 2 at 2.75 Å)", "O3": "1 Co at 1.82 Å and 4 La (2 at 2.51 and 2 at 2.57 Å)"}, "shortest_distances_of_other_pairs_Å": {"La–Co": 3.15, "La–La": 3.41}, "lowest_mixture_of_other_formulas": [{"formula": "La2O3", "space_group": "P-3m1", "share_of_atoms": 0.385, "formation_energy_eV_per_atom": -3.771, "structure_is_from": "the Materials Project"}, {"formula": "LaCoO3", "space_group": "R-3c", "share_of_atoms": 0.385, "formation_energy_eV_per_atom": -2.546, "structure_is_from": "the Materials Project"}, {"formula": "La2O2(O2)", "space_group": "C2/m", "share_of_atoms": 0.231, "formation_energy_eV_per_atom": -3.24, "structure_is_by_analogy": true}], "energy_above_that_mixture_meV_per_atom": 66}, "structure": {"cell": {"a": 5.286, "b": 12.746, "c": 5.322}, "sites": [["La", "4i", 0, 0.3662, 0], ["La", "4j", 0, 0.1344, 0.5], ["Co", "2a", 0, 0, 0], ["O", "4i", 0, 0.1601, 0], ["O", "4j", 0, 0.3123, 0.5], ["O", "8o", 0.247, 0, 0.2375]], "relaxed_in": "r²SCAN+U (U = 2.3 eV on Co)", "before_relaxation": {"source": "a calculated one from the Materials Project", "space_group": "Cmmm", "cell": {"a": 5.31, "b": 12.78, "c": 5.349}, "sites": [["La", "4i", 0, 0.3663, 0], ["La", "4j", 0, 0.1346, 0.5], ["Co", "2a", 0, 0, 0], ["O", "4i", 0, 0.1616, 0], ["O", "4j", 0, 0.3118, 0.5], ["O", "8o", 0.2481, 0, 0.2384]]}}, "notes_on_the_results": {"notes": ["Through its 9 O, La1 shares faces with 5 La and 2 Co, edges with 4 La, and corners with 8 La and 1 Co. Through its 9 O, La2 shares faces with 5 La and 2 Co, edges with 4 La, and corners with 8 La. Through its 6 O, Co shares faces with 8 La, and corners with 2 La.", "Another structure of this formula, one from the Materials Project in space group I4_1/amd, lies 2 meV per atom above the crystal, which counts as a tie, and has nearly the same volume.", "The magnetic order is undecided, since the lowest states are too close to rank with confidence.", "Occupations of the d shells' natural orbitals, out of 1 for each spin, with U = 2.3 eV on Co: Co, majority 1.00, 0.99 × 2, 0.57, 0.52 and minority 0.99 × 2, 0.53, 0.32, 0.22.", "The electrons with a U may settle in several states, and this is the lowest that a search found in this cell.", "The band gap runs from the top of the valence bands at the zone-boundary point k = (0, 0, 0.5) in the minority spin to the bottom of the conduction bands at the zone-boundary point k = (0, 0, 0.5) in the other. The least direct gap within one spin lies at the zone-boundary point k = (0, 0, 0.5). Here k is in the reciprocal axes of the conventional cell."]}, "run_times": {"relaxation_and_ground_state": ["r²SCAN+U single point, 17 runs: from 10 s (13 atoms, 75 k-points, light settings) to 35 s (13 atoms, 200 k-points, spin-polarised) on 4 vCPUs (AMD EPYC), summing to 5.3 min.", "r²SCAN+U single point, 12 runs (spin-polarised): from 8 s (26 atoms, 36 k-points, light settings) to 80 s (52 atoms, 60 k-points) on 16 vCPUs (AMD EPYC), summing to 4.2 min.", "r²SCAN+U search for the lowest filling of the orbitals, 3 runs (13 atoms, 3×3×3 k-mesh, spin-polarised, light settings): 14 s to 3.6 min each on 4 vCPUs (AMD EPYC), summing to 6.0 min.", "r²SCAN+U relaxation, 3 runs (spin-polarised): from 13 s (13 atoms, 75 k-points, 7 steps) to 34 s (26 atoms, 60 k-points, 8 steps) on 16 vCPUs (AMD EPYC), summing to 63 s.", "r²SCAN+U single point with band energies, 2 runs (13 atoms, 240 k-points, spin-polarised): 12 s (bands at 4 k-points) and 20 s (bands at 62 k-points) on 16 vCPUs (AMD EPYC).", "Together these used 2.3 vCPU-hours."]}}